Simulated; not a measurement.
{"formula": "Tl2Te3", "space_group": "Cc", "property": "the band gap in the modified Becke–Johnson potential, a semilocal stand-in for a hybrid", "method": {"name": "the mBJ potential, starting from the crystal as relaxed in r²SCAN+rVV10", "program": "VASP 6.6.1", "run_in": "mBJ", "in_general": "Tran and Blaha's potential (2009) is made for gaps. It is self-consistent on the ground state's structure and magnetic order, without spin–orbit coupling. In our tests against measured gaps, it erred by 0.2 eV without bias for 29 common s–p semiconductors, where r²SCAN was 0.55 too low. mBJ averaged 0.7 too low for wide-gap insulators, 0.4 for empty d shells and 1.3 for copper(I). Open d shells can be far off. VASP gives the potential and its levels, and our own scripts find the band edges.", "caveats": ["The authors of mBJ fitted its two parameters to the measured band gaps of 23 solids, and this crystal may have been among them."]}, "structure": {"cell": {"a": 12.005, "b": 6.732, "c": 10.298, "beta": 123}, "sites": [["Tl", "4a", 0, 0.0127, 0], ["Tl", "4a", 0.0747, 0.4112, 0.7403], ["Te", "4a", 0.266, 0.2326, 0.5206], ["Te", "4a", 0.2852, 0.3537, 0.1375], ["Te", "4a", 0.3308, 0.0511, 0.8013]], "relaxed_in": "r²SCAN+rVV10", "starting_structure": "a calculated one from the Materials Project"}, "values": {"band_gap_in_mBJ_in_eV": 0.59, "excess_of_the_least_direct_gap_over_the_band_gap_in_mBJ_in_eV": 0.36}, "notes_on_the_results": {"notes": ["Band gap in mBJ, by VASP, on the structure that r²SCAN+rVV10 gave: 0.59 eV, indirect, from a point near k = (0.43, 0, −0.58) to a point near k = (0, 0.42, 0). The least direct gap is 0.94 eV, at a point near k = (0.16, 0.52, −0.03). Here k is in the reciprocal axes of the conventional cell.", "The potential's strength c, which follows from the cell's mean of |∇ρ|/ρ, is 1.21. Becke and Johnson's own potential has c = 1.", "Band gap in r²SCAN+rVV10 itself, by our DFT code in the ground state: 0.51 eV, indirect, from a point near k = (0.42, 0, −0.56) to a point near k = (0, 0.44, 0)."]}, "run_times": {"this_calculation": ["VASP, mBJ ground state and band-edge search (10 atoms, 60 k-points): 5.9 min on 16 vCPUs (AMD EPYC)."]}}